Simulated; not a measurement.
{"formula": "C21H16O2S", "space_group": "P1", "property": "orbital make-up of the electronic states", "method": {"name": "r²SCAN+rVV10, with Löwdin's projections of the states", "program": "our DFT code", "known_error": "In our tests on 61 crystals, our DFT code and VASP agreed within 0.05 eV on a centre and 1 point on a share nine times in ten, but another choice of orbitals often changes a share by 10 to 60% of itself, and typically moves a centre by 0.1 eV, or by 0.3 for an early metal's d and 0.7 for a metal's p."}, "notes": ["Our DFT code projects the states on free atoms' orbitals, made orthogonal by Löwdin's method, and our own script averages over energy, so counts and shares are approximate.", "A shell's centre is the mean energy of the middle 80% of its filled states, over all its element's atoms, and its marks are the means around their 10% and 90% points. Its count includes its share of the bonds, so a formally empty shell has one too.", "What a shell has below the lowest energy that is counted, as in the 2s bands of N, O and F, is left out, so its count can be short.", "Energies are from the valence-band top, and states are counted down to −12 eV. A shell may have gaps between its marks, so its centre is a mean and needn't be a level. Weight in a distant band can pull a mark far out, and the centre too.", "The shares of the highest filled and the lowest empty state are means over any states that are degenerate with them. Those within 0.3 eV can differ, since a flatter band nearby can outweigh that state.", "The rest of the states lies in shells that aren't named, such as most elements' outer s, or in no orbital, as between the atoms.", "The remaining notes are on the crystal's structure and ground state.", "In a crystal of molecules, the gap in r²SCAN+rVV10 was typically 35 to 45% narrower than by G₀W₀ in our tests."], "structure": {"cell": {"a": 8.418, "b": 8.873, "c": 11.23, "alpha": 76.35, "beta": 81.1, "gamma": 74.92}, "sites": [["C", "1a", 0, 0, 0], ["C", "1a", -0.0101, 0.2324, 0.3469], ["C", "1a", 0.0132, 0.641, 0.395], ["C", "1a", 0.0279, 0.4359, 0.8679], ["C", "1a", 0.0605, 0.4812, 0.4561], ["C", "1a", 0.1119, 0.8967, 0.8049], ["C", "1a", 0.1125, 0.7181, 0.2864], ["C", "1a", 0.1494, 0.2776, 0.2918], ["C", "1a", 0.1554, 0.629, 0.6996], ["C", "1a", 0.1605, 0.4736, 0.7687], ["C", "1a", 0.2477, 0.6646, 0.976], ["C", "1a", 0.2508, 0.7854, 0.8726], ["C", "1a", 0.2741, 0.6577, 0.6009], ["C", "1a", 0.2789, 0.1458, 0.245], ["C", "1a", 0.2931, 0.3521, 0.7396], ["C", "1a", 0.3006, 0.1396, 0.1204], ["C", "1a", 0.3645, 0.9442, 0.705], ["C", "1a", 0.3714, 0.0237, 0.3278], ["C", "1a", 0.3995, 0.8158, 0.813], ["C", "1a", 0.3982, 0.5782, 0.019], ["C", "1a", 0.4046, 0.5342, 0.5737], ["C", "1a", 0.4154, 0.3814, 0.645], ["C", "1a", 0.4134, 0.0126, 0.0794], ["C", "1a", 0.484, 0.8975, 0.2857], ["C", "1a", 0.5059, 0.8913, 0.1615], ["C", "1a", 0.5483, 0.6108, 0.96], ["C", "1a", 0.5507, 0.7304, 0.855], ["C", "1a", 0.6665, 0.2096, 0.4173], ["C", "1a", 0.6972, 0.3335, 0.322], ["C", "1a", 0.7239, 0.198, 0.8918], ["C", "1a", 0.7386, 0.1896, 0.0152], ["C", "1a", 0.7661, 0.6711, 0.5403], ["C", "1a", 0.7961, 0.1014, 0.4781], ["C", "1a", 0.8171, 0.5139, 0.6023], ["C", "1a", 0.8457, 0.106, 0.8231], ["C", "1a", 0.8609, 0.3422, 0.2885], ["C", "1a", 0.8774, 0.0916, 0.0687], ["C", "1a", 0.8635, 0.7324, 0.4386], ["C", "1a", 0.9309, 0.4575, 0.1937], ["C", "1a", 0.9598, 0.1107, 0.4437], ["C", "1a", 0.9643, 0.4198, 0.5603], ["C", "1a", 0.9842, 0.0041, 0.8775], ["H", "1a", -0.0929, 0.4739, 0.8322], ["H", "1a", 0.0073, 0.2974, 0.6075], ["H", "1a", 0.0584, 0.0272, 0.4932], ["H", "1a", 0.0563, 0.7307, 0.2021], ["H", "1a", 0.1081, 0.9251, 0.0427], ["H", "1a", 0.0504, 0.3079, 0.9049], ["H", "1a", 0.1323, 0.6386, 0.0225], ["H", "1a", 0.1141, 0.8377, 0.2955], ["H", "1a", 0.2394, 0.6491, 0.2757], ["H", "1a", 0.23, 0.2343, 0.0558], ["H", "1a", 0.2634, 0.7771, 0.5451], ["H", "1a", 0.2988, 0.2315, 0.7921], ["H", "1a", 0.3575, 0.0284, 0.4246], ["H", "1a", 0.3975, 0.4842, 0.1008], ["H", "1a", 0.4309, 0.0094, -0.0178], ["H", "1a", 0.497, 0.5564, 0.4973], ["H", "1a", 0.5164, 0.2838, 0.6251], ["H", "1a", 0.5563, 0.804, 0.3503], ["H", "1a", 0.5418, 0.196, 0.4468], ["H", "1a", 0.596, 0.7939, 0.1291], ["H", "1a", 0.5975, 0.4204, 0.2757], ["H", "1a", 0.6159, 0.2754, 0.8496], ["H", "1a", 0.6634, 0.5443, 0.9972], ["H", "1a", 0.6658, 0.7575, 0.8083], ["H", "1a", 0.6412, 0.258, 0.0696], ["H", "1a", 0.6511, 0.7466, 0.5716], ["H", "1a", 0.7421, 0.465, 0.6822], ["H", "1a", 0.7675, 0.0079, 0.5536], ["H", "1a", 0.8328, 0.1121, 0.7273], ["H", "1a", 0.8236, 0.8549, 0.3906], ["H", "1a", 0.8905, 0.085, 0.1645], ["H", "1a", 1.0179, 0.4979, 0.9428], ["O", "1a", 0.0997, 0.4108, 0.1916], ["O", "1a", 0.1966, 0.9937, 0.703], ["O", "1a", 0.4581, 0.003, 0.626], ["O", "1a", 0.8653, 0.5756, 0.1242], ["S", "1a", -0.0038, 0.7889, 0.7397], ["S", "1a", 0.2393, 0.349, 0.4025]], "relaxed_in": "r²SCAN+rVV10", "starting_structure": "a measured one from the Crystallography Open Database"}, "values": {"filled_shells": {"C 2p": {"electrons_per_atom": 2.8, "centre_eV": -4.58, "lower_mark_eV": -9.3, "upper_mark_eV": -0.9}, "H 1s": {"electrons_per_atom": 0.7, "centre_eV": -5.37, "lower_mark_eV": -9.6, "upper_mark_eV": -2.9}, "O 2p": {"electrons_per_atom": 4.5, "centre_eV": -4.08, "lower_mark_eV": -8.3, "upper_mark_eV": -1.3}, "S 3p": {"electrons_per_atom": 4.0, "centre_eV": -2.02, "lower_mark_eV": -6.3, "upper_mark_eV": 0.0}}, "shares_within_0.3_eV_of_the_valence_band_top_percent": {"S 3p": 62, "C 2p": 31, "O 2p": 3, "H 1s": 1, "the rest": 2}, "shares_within_0.3_eV_of_the_conduction_band_bottom_percent": {"C 2p": 76, "O 2p": 16, "S 3p": 3, "H 1s": 1, "the rest": 4}, "shares_of_the_highest_filled_state_percent": {"S 3p": 55, "C 2p": 38, "O 2p": 4, "H 1s": 1, "the rest": 2}, "shares_of_the_lowest_empty_state_percent": {"C 2p": 76, "O 2p": 15, "S 3p": 4, "H 1s": 1, "the rest": 5}}, "ground_state": {"method": "r²SCAN+rVV10", "program": "our DFT code", "energy_above_hull_meV_per_atom": 179, "magnetic_order": "none"}, "notes_on_the_results": {"notes": ["The remaining notes are on the crystal's structure and ground state.", "Its volume ends 8% smaller than in the measured structure from which it began. The calculation leaves out thermal and zero-point expansion."]}, "run_times": {"this_property": ["Our DFT code, r²SCAN+rVV10 single point with density of states (80 atoms, 3×3×3 k-mesh, 245-point k-mesh for the density of states): 11 min on 16 vCPUs (Intel Xeon)."]}}